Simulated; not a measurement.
{"formula": "CaAgAu", "space_group": "C2/m", "property": "Mössbauer parameters", "of": {"nucleus": "197Au"}, "method": {"name": "r²SCAN", "program": "dft", "known_error": "Those of linear gold(I) were 11 to 38% too small, and those of square-planar gold(III) up to 1.9 mm/s off, most of all where the measured one is near zero."}, "notes": ["Spin–orbit coupling is left out, which can move the gradients at and beside Au. In our tests it moved some heavy elements' by next to nothing, and Bi's in Bi₂Se₃ by over half.", "The line was fitted to shifts from −1.47 to +2.45 mm/s, so one outside that range may be further off."], "caution": "The crystal's structure or ground state is in some doubt; see the notes after the results.", "values": {"sites": {"Au": {"isomer_shift_mm_per_s": null, "quadrupole_splitting_mm_per_s": 1.99, "Vzz_1e21_V_per_m2": 17.6, "asymmetry": 0.64, "Vzz_axis": "at 85° to its shortest bond (to Au)"}}}, "structure": {"cell": {"a": 10.65, "b": 4.593, "c": 7.155, "beta": 129.22}, "sites": [["Ca", "4i", 0.0471, 0, 0.2998], ["Ag", "4i", 0.3407, 0, 0.9029], ["Au", "4i", 0.3378, 0, 0.3052]], "relaxed_in": "r²SCAN", "starting_structure": "a calculated one from the Open Quantum Materials Database"}, "ground_state": {"method": "r²SCAN", "program": "dft", "energy_above_hull_meV_per_atom": 27, "magnetic_order": "none"}, "notes_on_the_results": {"notes": ["The parameters are for atoms at rest. Velocities are for the γ ray of 77.3 keV. The splitting has the sign of eQVzz, for the ground level's tabulated quadrupole moment Q of +547 mb (Stone, IAEA, INDC(NDS)-0833, 2021).", "At Au the isomer shift comes out as +5.10 mm/s.", "By Löwdin's projections in the DFT code, Au's d orbitals hold 9.75 electrons, and dxy + dx²−y² − (dxz + dyz)/2 − dz² is −0.01, with z along the axis of Vzz. These counts move charge from anions to cations, so they compare only between sites with like neighbours, and to about 0.03 electron. A positive imbalance makes Vzz more positive, but uneven p orbitals, which aren't counted, often outweigh it.", "The isomer shift is against a source in Pt, from the density at the nucleus by a straight line that is fitted to the measured shifts of 12 sites. It misses those by nearly a fifth of their range, so the shift isn't given as a value.", "The remaining notes are on the crystal's structure and ground state.", "The crystal lies 27 meV per atom above another structure of this formula, one built by analogy with a form of CaAuCd, in space group Pnma."]}, "run_times": {"this_property": ["r²SCAN single point with electric field gradients (6 atoms, 3,000 k-points): 48 s on 16 vCPUs (Intel Xeon).", "r²SCAN single point with electric field gradients on a coarser k-mesh as a check (6 atoms, 1,440 k-points): 2.3 min on 4 vCPUs (Intel Xeon).", "r²SCAN single point (6 atoms, 648 k-points): 34 s on 4 vCPUs (AMD EPYC).", "Together these used 24 vCPU-minutes."]}}